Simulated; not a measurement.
{"formula": "SrGeO3", "space_group": "P-1", "property": "dielectric response", "method": {"name": "r²SCAN perturbation theory, at 0 K", "program": "dft", "known_error": "In our tests against measurements, in r²SCAN, electronic permittivities of main-group and closed-shell compounds were typically 4% too high (65 crystals), and static ones under 20 were 4% off (85, mostly measured at room temperature)."}, "notes": ["The indices and the reflectance, at normal incidence, hold well below the gap and above the vibrations, and the polarisability is by Clausius and Mossotti's relation. A single permittivity is a mean over directions, and the single index and the reflectance follow from the mean electronic permittivity. The principal indices are listed lowest first, and the birefringence is their spread.", "Tensors have x along a and y in the plane of a and b, and a Born tensor is that of the atom at its site's listed position, with a row for each direction of the field. An element's sites are numbered in the structure's order.", "The listed frequencies are harmonic, at Γ and transverse, with each degenerate set given once. Stability away from Γ wasn't calculated.", "The remaining notes are on the crystal's structure and ground state.", "The gap in r²SCAN is typically 20 to 30% too narrow, by our tests."], "values": {"static_permittivity": 9.0, "electronic_permittivity": 3.01, "ionic_permittivity": 5.99, "refractive_index": 1.73, "principal_refractive_indices": [1.725, 1.733, 1.744], "birefringence": 0.018, "reflectance_below_the_gap": 0.072, "electronic_polarisability_Å3_per_formula_unit": 7.21, "static_permittivity_tensor": [[10.3, 0.11, 0.36], [0.11, 8.37, -0.01], [0.36, -0.01, 8.27]], "electronic_permittivity_tensor": [[3.04, 0, 0], [0, 3.0, -0.01], [0, -0.01, 2.98]], "born_charges_e": [{"site": "Sr1", "mean": 2.52, "tensor": [[2.54, -0.03, -0.13], [-0.12, 2.68, 0.05], [-0.29, 0.01, 2.35]]}, {"site": "Sr2", "mean": 2.52, "tensor": [[2.53, -0.02, -0.08], [-0.04, 2.54, -0.18], [-0.31, -0.18, 2.49]]}, {"site": "Sr3", "mean": 2.45, "tensor": [[2.51, 0.01, 0], [0.01, 2.19, 0.16], [-0.01, 0.14, 2.65]]}, {"site": "Sr4", "mean": 2.45, "tensor": [[2.5, 0, 0], [-0.01, 2.19, 0.15], [-0.01, 0.14, 2.64]]}, {"site": "Sr5", "mean": 2.51, "tensor": [[2.47, 0.1, 0.12], [0.04, 2.68, 0.06], [0.24, 0.02, 2.38]]}, {"site": "Sr6", "mean": 2.52, "tensor": [[2.49, -0.02, 0.18], [0.11, 2.56, -0.18], [0.26, -0.11, 2.51]]}, {"site": "Ge1", "mean": 2.97, "tensor": [[2.88, 0, -0.09], [0.08, 3.15, -0.08], [0.19, -0.09, 2.89]]}, {"site": "Ge2", "mean": 2.96, "tensor": [[3.25, 0.24, 0.28], [0.3, 2.9, 0.03], [0.17, -0.16, 2.72]]}, {"site": "Ge3", "mean": 3.0, "tensor": [[3.25, -0.06, 0.4], [-0.16, 2.97, -0.16], [0.38, 0.04, 2.77]]}, {"site": "Ge4", "mean": 3.01, "tensor": [[3.26, -0.25, -0.3], [-0.31, 2.93, 0], [-0.12, -0.21, 2.84]]}, {"site": "Ge5", "mean": 3.01, "tensor": [[3.27, 0.06, -0.36], [0.22, 2.98, -0.12], [-0.24, 0.09, 2.77]]}, {"site": "Ge6", "mean": 2.99, "tensor": [[2.88, 0.01, 0.09], [-0.06, 3.17, -0.09], [-0.17, -0.09, 2.91]]}, {"site": "O1", "mean": -1.79, "tensor": [[-1.6, -0.1, -0.13], [-0.11, -2.02, -0.4], [-0.1, -0.28, -1.76]]}, {"site": "O2", "mean": -1.79, "tensor": [[-1.6, 0.01, -0.15], [0.03, -1.62, 0.31], [-0.15, 0.2, -2.13]]}, {"site": "O3", "mean": -1.89, "tensor": [[-2.08, 0.17, -0.34], [0.17, -1.7, 0.27], [-0.26, 0.27, -1.88]]}, {"site": "O4", "mean": -1.81, "tensor": [[-2.59, -0.16, -0.51], [-0.17, -1.56, 0.04], [-0.49, 0.04, -1.27]]}, {"site": "O5", "mean": -1.83, "tensor": [[-1.77, -0.42, 0.25], [-0.44, -2.33, -0.07], [0.14, -0.08, -1.38]]}, {"site": "O6", "mean": -1.81, "tensor": [[-1.71, 0.09, -0.01], [0.09, -1.57, -0.07], [0.16, -0.03, -2.17]]}, {"site": "O7", "mean": -1.82, "tensor": [[-1.73, 0.46, 0], [0.41, -2.01, 0.46], [-0.12, 0.49, -1.73]]}, {"site": "O8", "mean": -1.86, "tensor": [[-2.08, -0.16, 0.31], [-0.14, -1.74, 0.09], [0.32, 0.08, -1.75]]}, {"site": "O9", "mean": -1.83, "tensor": [[-1.73, -0.05, 0.01], [-0.06, -1.54, -0.11], [-0.17, -0.07, -2.23]]}, {"site": "O10", "mean": -1.83, "tensor": [[-1.72, -0.1, 0.04], [0, -1.7, -0.23], [0.18, -0.28, -2.06]]}, {"site": "O11", "mean": -1.89, "tensor": [[-2.08, -0.34, -0.21], [-0.29, -2.04, -0.21], [-0.16, -0.21, -1.54]]}, {"site": "O12", "mean": -1.82, "tensor": [[-1.76, 0.39, -0.26], [0.4, -2.33, -0.05], [-0.16, -0.05, -1.38]]}, {"site": "O13", "mean": -1.83, "tensor": [[-1.72, 0.07, 0.02], [-0.03, -1.67, -0.24], [-0.14, -0.29, -2.09]]}, {"site": "O14", "mean": -1.82, "tensor": [[-1.73, -0.47, 0.01], [-0.43, -2.02, 0.46], [0.09, 0.46, -1.72]]}, {"site": "O15", "mean": -1.8, "tensor": [[-2.61, 0.13, 0.44], [0.11, -1.52, 0.13], [0.35, 0.14, -1.29]]}, {"site": "O16", "mean": -1.88, "tensor": [[-2.09, 0.34, 0.11], [0.32, -1.87, 0.03], [0.14, 0.02, -1.67]]}, {"site": "O17", "mean": -1.79, "tensor": [[-1.62, 0.11, 0.14], [0.1, -2.03, -0.37], [0.12, -0.27, -1.74]]}, {"site": "O18", "mean": -1.81, "tensor": [[-1.62, 0.01, 0.17], [-0.01, -1.66, 0.35], [0.16, 0.24, -2.16]]}], "infrared_active_frequencies_cm-1": [56, 64, 73, 85, 88, 94, 98, 100, 102, 103, 106, 112, 117, 123, 125, 127, 132, 134, 136, 139, 152, 161, 162, 164, 167, 170, 182, 186, 188, 198, 202, 204, 210, 211, 223, 224, 240, 241, 244, 263, 277, 283, 286, 289, 290, 295, 298, 305, 310, 316, 319, 334, 346, 350, 354, 364, 374, 382, 388, 388, 393, 409, 433, 531, 545, 553, 555, 563, 568, 711, 717, 738, 741, 747, 757, 762, 764, 771, 788, 794, 798, 800, 807, 813, 816, 822, 829], "permittivity_that_each_adds": [0.09, 0.13, 0.18, 0.0, 0.02, 0.02, 0.27, 0.19, 0.09, 0.04, 0.05, 0.16, 0.02, 0.13, 0.03, 0.07, 0.22, 0.53, 0.11, 0.03, 0.02, 0.07, 0.15, 0.36, 0.26, 0.02, 0.03, 0.02, 0.08, 0.0, 0.09, 0.05, 0.04, 0.0, 0.03, 0.06, 0.01, 0.0, 0.17, 0.04, 0.01, 0.01, 0.04, 0.08, 0.11, 0.09, 0.01, 0.1, 0.11, 0.28, 0.02, 0.17, 0.02, 0.13, 0.02, 0.25, 0.0, 0.02, 0.01, 0.01, 0.01, 0.01, 0.0, 0.07, 0.08, 0.01, 0.0, 0.02, 0.02, 0.01, 0.01, 0.07, 0.02, 0.04, 0.14, 0.06, 0.02, 0.02, 0.0, 0.0, 0.01, 0.0, 0.0, 0.0, 0.03, 0.0, 0.0], "other_optical_frequencies_cm-1": [51, 56, 69, 72, 78, 79, 81, 88, 92, 97, 103, 108, 113, 117, 120, 121, 125, 125, 126, 133, 136, 141, 150, 153, 154, 159, 163, 170, 177, 180, 185, 194, 201, 204, 210, 213, 219, 222, 231, 239, 253, 261, 273, 278, 282, 287, 289, 295, 296, 301, 304, 312, 317, 319, 335, 345, 347, 359, 363, 379, 383, 389, 392, 404, 409, 423, 530, 551, 553, 559, 563, 565, 711, 718, 740, 742, 745, 753, 758, 769, 778, 790, 795, 800, 803, 809, 812, 824, 827, 850], "highest_polar_longitudinal_frequency_cm-1": 856}, "measured": ["Measured on SrGeO3 (perovskite, Pm-3m): static permittivity 100 (approximate, powder compact, capacitance at 100 kHz, decompressed high-pressure phase, far-IR reflectivity and capacitance).", "Measured on SrGeO3 (perovskite, Pm-3m): static permittivity 100 (approximate, powdered compact, capacitance at 100 kHz, decompressed high-pressure phase, far-IR reflectivity and capacitance)."], "structure": {"cell": {"a": 8.664, "b": 9.956, "c": 11.178, "alpha": 73.93, "beta": 89.95, "gamma": 77.87}, "sites": [["Sr", "2i", 0.0681, 0.1484, 0.1562], ["Sr", "2i", 0.1011, 0.1488, 0.5155], ["Sr", "2i", 0.2483, 0.4979, 0.0105], ["Sr", "2i", 0.2486, 0.5023, 0.5087], ["Sr", "2i", 0.4153, 0.8501, 0.3371], ["Sr", "2i", 0.4237, 0.8425, 0.9858], ["Ge", "2i", 0.0032, 0.4952, 0.7507], ["Ge", "2i", 0.1056, 0.7909, 0.2165], ["Ge", "2i", 0.2406, 0.2034, 0.861], ["Ge", "2i", 0.2546, 0.7949, 0.7108], ["Ge", "2i", 0.4, 0.2037, 0.359], ["Ge", "2i", 0.4972, 0.5068, 0.7487], ["O", "2i", 0.0037, 0.5866, 0.86], ["O", "2i", 0.0426, 0.4141, 0.4035], ["O", "2i", 0.0774, 0.8963, 0.635], ["O", "2i", 0.0903, 0.1094, 0.8434], ["O", "2i", 0.1234, 0.6265, 0.178], ["O", "2i", 0.1308, 0.7631, 0.3757], ["O", "2i", 0.1849, 0.3684, 0.7403], ["O", "2i", 0.2308, 0.8965, 0.1409], ["O", "2i", 0.2436, 0.76, 0.8708], ["O", "2i", 0.2507, 0.2393, 0.0035], ["O", "2i", 0.2732, 0.1024, 0.3294], ["O", "2i", 0.3148, 0.6288, 0.6745], ["O", "2i", 0.3675, 0.2398, 0.5009], ["O", "2i", 0.3836, 0.3672, 0.2382], ["O", "2i", 0.4015, 0.8937, 0.6467], ["O", "2i", 0.42, 0.0971, 0.8444], ["O", "2i", 0.4539, 0.5865, 0.3588], ["O", "2i", 0.4949, 0.4154, 0.903]], "relaxed_in": "r²SCAN", "starting_structure": "a measured one from the Crystallography Open Database"}, "ground_state": {"method": "r²SCAN", "program": "dft", "energy_above_hull_meV_per_atom": 0, "magnetic_order": "none"}, "notes_on_the_results": {"notes": ["Of the 5.99 that the ions add to the mean permittivity, 0.53 comes from the vibration at 134 cm⁻¹ (kinetic energy 48% Sr, 30% O and 22% Ge). The lowest vibration that adds 0.1 or more is at 64 cm⁻¹ (37% O, 32% Sr and 31% Ge), and adds 0.13. The polar vibrations' mean frequency, weighted by what each adds and taken over inverse squares, is 147 cm⁻¹. That leaves out those under 64 cm⁻¹, which together add only 0.09.", "The lowest optical vibration's kinetic energy is 49% Sr, 31% Ge and 20% O, and the highest one's 77% O and 23% Ge.", "The structure's symmetry forbids piezoelectricity."]}, "run_times": {"this_property": ["r²SCAN DFPT Γ-point phonons, permittivity and Born charges with their ground state (60 atoms, 12 k-points, further k-points of its own for the field's response): 6.8 min on 16 vCPUs (AMD EPYC)."]}}